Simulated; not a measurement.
{"material": "amorphous Si₅₆H₄₄ at 1.948 g/cm³", "nominal_atomic_percent": {"H": 44.0, "Si": 56.0}, "how_its_cells_were_made": "Learned potentials (NEPs) cooled 6 melts of about 146 atoms (starting temperature 2000 to 2300 K) at 17 to 280 K/ps, at the stated density. Of several coolings of each, the amorphous one of lowest energy was annealed by the learned potential PET-MAD. The amorphous ones were 6 from NEP89. VASP, in r²SCAN+rVV10 without spin, then relaxed each glass's atoms at 0 K. Springs hindered gas molecules from forming while it was hot. The density is an input. So fast a quench leaves far more dangling bonds than a real film has, and the composition may really crystallise or unmix.", "cell": "Number 2 of 6. One cell's values scatter about the glass's.", "atoms_in_the_cell": {"H": 64, "Si": 82}, "structure": {"method": "A learned potential's quench, last relaxed in r²SCAN+rVV10 by our DFT code.", "cubic_cell_side_angstrom": 12.637, "positions_angstrom": {"H": [[1.1, 10.92, 8.19], [10.13, 5.05, 0.37], [0.48, 3.01, 11.18], [2.68, 6.11, 3.67], [9.32, 5.38, 8.2], [10.92, 6.98, 11.82], [11.89, 11.91, 8.83], [6.24, 9.45, 10.49], [8.29, 6.44, 3.25], [8.69, 11.85, 1.46], [11.59, 5.04, 8.84], [11.82, 2.1, 9.42], [0.54, 6.18, 4.79], [9.31, 8.42, 0.06], [3.78, 8.56, 10.5], [0.32, 8.77, 12.61], [2.76, 4.34, 11.0], [7.33, 4.73, 9.83], [2.35, 8.42, 3.24], [7.66, 9.98, 0.76], [1.27, 8.52, 5.28], [6.78, 3.81, 11.64], [3.85, 9.91, 3.73], [1.75, 6.98, 7.66], [7.06, 4.31, 7.47], [8.56, 3.9, 11.35], [1.82, 7.3, 10.23], [8.02, 7.91, 1.91], [1.96, 7.66, 1.28], [1.06, 1.53, 4.34], [4.48, 2.55, 10.44], [8.24, 4.88, 1.79], [2.09, 10.78, 6.09], [4.59, 4.4, 6.57], [6.29, 6.92, 2.05], [6.49, 8.26, 8.5], [10.87, 10.49, 10.88], [11.86, 4.85, 12.5], [11.26, 11.44, 12.43], [2.27, 4.91, 5.41], [4.47, 7.25, 8.89], [2.6, 2.41, 11.59], [12.37, 2.71, 0.36], [10.65, 0.38, 10.61], [4.95, 6.75, 6.4], [8.43, 6.23, 12.09], [6.09, 5.22, 0.76], [1.73, 9.85, 1.47], [3.54, 6.46, 11.88], [8.58, 12.24, 4.01], [3.49, 5.3, 8.01], [6.87, 2.31, 10.23], [3.32, 3.12, 8.69], [5.78, 7.11, 10.69], [1.54, 4.14, 7.49], [12.04, 9.61, 8.98], [4.97, 10.26, 0.81], [11.41, 6.84, 7.54], [0.95, 5.33, 9.16], [0.58, 3.27, 5.74], [3.22, 8.95, 12.57], [10.86, 3.27, 11.56], [6.29, 7.02, 4.43], [12.1, 2.4, 7.12]], "Si": [[4.75, 2.44, 1.13], [12.06, 9.69, 10.48], [8.15, 9.39, 2.03], [11.37, 7.49, 10.49], [8.4, 9.87, 5.44], [2.31, 12.22, 12.39], [5.6, 4.18, 12.45], [3.91, 12.52, 6.96], [11.08, 4.49, 3.4], [4.49, 5.77, 8.98], [3.46, 5.59, 2.51], [10.94, 7.58, 6.34], [0.52, 7.62, 0.9], [11.6, 11.38, 1.24], [5.56, 1.69, 9.88], [6.75, 10.05, 3.79], [8.08, 0.22, 0.54], [9.41, 1.02, 10.04], [10.71, 11.4, 8.07], [2.95, 9.41, 9.61], [7.77, 7.27, 8.15], [5.21, 3.17, 6.03], [7.5, 0.48, 4.58], [1.7, 3.64, 4.86], [11.08, 0.49, 4.51], [2.44, 8.3, 7.59], [1.29, 11.28, 1.6], [5.54, 1.46, 7.57], [9.28, 2.0, 1.6], [3.79, 12.53, 4.58], [8.39, 7.69, 11.79], [0.41, 2.07, 1.54], [6.67, 4.0, 4.37], [10.27, 2.74, 4.79], [10.3, 4.34, 8.67], [7.98, 12.04, 10.89], [4.4, 8.14, 6.26], [11.53, 9.88, 6.41], [0.72, 6.31, 10.25], [1.75, 11.48, 3.88], [10.39, 10.85, 4.65], [0.64, 3.95, 2.83], [3.57, 2.29, 4.62], [2.53, 2.17, 0.42], [7.64, 10.74, 7.42], [0.49, 5.6, 12.43], [5.87, 0.38, 1.3], [0.59, 2.17, 9.96], [11.76, 6.51, 4.42], [4.7, 3.67, 3.09], [7.46, 0.35, 6.9], [12.02, 8.19, 2.85], [2.05, 4.5, 1.05], [4.8, 8.82, 4.05], [5.76, 9.49, 7.61], [1.44, 10.82, 10.69], [3.95, 5.21, 11.17], [1.13, 10.07, 6.98], [1.92, 2.91, 8.21], [4.89, 7.38, 2.23], [6.72, 5.24, 8.58], [10.65, 2.72, 7.05], [9.69, 3.25, 10.65], [1.8, 0.21, 9.64], [8.63, 7.58, 6.04], [11.23, 0.79, 2.2], [9.25, 8.14, 9.7], [0.63, 0.39, 5.21], [7.54, 6.2, 4.5], [1.25, 9.15, 3.92], [6.2, 8.32, 11.46], [4.53, 11.81, 12.49], [5.65, 12.08, 10.46], [8.25, 2.44, 3.74], [4.6, 8.79, 0.43], [9.6, 4.33, 1.55], [10.42, 9.85, 2.53], [5.77, 12.15, 3.46], [4.43, 10.99, 8.78], [1.76, 0.74, 7.32], [9.0, 10.46, 9.36], [9.59, 0.79, 7.72]]}}, "density": {"method": "It's an input.", "g_per_cm3": 1.95}, "pressure": {"method": "The static pressure at that density, in r²SCAN+rVV10 by our DFT code.", "known_error": "It was within 1.5 GPa of VASP's in 19 films. It depends on the quench, and isn't a prediction of a deposited film's stress.", "gpa": 3.5}, "thermal_conductivity": {"method": "Calculated by the harmonic theory of Allen and Feldman, in r²SCAN+rVV10 without spin, by our plane-wave PAW DFT code. That relaxed the cell's atoms again at its volume, to 0.003 eV/Å, and found its force constants by perturbation theory, at 500 eV and the k-point (¼, ¼, ¼). They were interpolated to 4×4×4 wavevectors, with the long-ranged forces of the Born charges. A mode's diffusivity sums its couplings to the others by the heat flux, and we gave that sum's delta function a Gaussian's standard deviation of 1.1 meV, which is four spacings of the lower half of the modes. The modes have Bose–Einstein statistics, and the structure is frozen at every temperature. Anharmonicity, the long free paths of sound waves, any electrons' heat and a film's interfaces are left out.", "known_error": "It failed its check, and can read far too low. For 17 films of silicon nitride, silicon and carbon at room temperature, it gave a median 0.7 of the measured value, and 0.4 to 1.0 for eight in ten. It told them apart no better than one constant does. Hydrogenated silicon came out at a third of the measured value, and a bulk diamond-like carbon at under a tenth. Three carbon films read 0.8 to 1.5 at room temperature, and 0.4 to 0.9 at 100 K.", "at_300_k_w_per_m_k": 0.529, "along_x_y_and_z_at_300_k_w_per_m_k": [0.567, 0.515, 0.506], "by_temperature_w_per_m_k": {"100 K": 0.324, "150 K": 0.41, "200 K": 0.466, "250 K": 0.504, "300 K": 0.529, "400 K": 0.561, "500 K": 0.578, "600 K": 0.588}}, "dielectric_response": {"method": "Perturbation theory in r²SCAN+rVV10 by our DFT code, on a shifted 2×2×2 mesh, with the ions' part from the harmonic modes at Γ. One soft mode can dominate that part in a cell.", "known_error": "These weren't checked against measurements, and defect levels in a quenched cell's gap can inflate them. In 16 cells the electronic constant was a median 7% above that of a method in VASP, and the static one 11%.", "electronic_dielectric_constant": 10.1, "static_dielectric_constant": 12.9, "mean_born_charges_e": {"H": -0.59, "Si": 0.46}}, "run_times": ["r²SCAN+rVV10 relaxation, perturbation theory with a field and Allen–Feldman sums in our DFT code (146 atoms): 2,413 s on 16 vCPUs (AMD EPYC)."]}